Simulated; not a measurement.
{"formula": "Ge3N4", "space_group": "I-43d", "property": "refractive index and optical absorption", "method": {"name": "r²SCAN by independent particles, moved to HSE06's gap, without excitons, local fields, phonons or spin–orbit coupling", "program": "dft", "known_error": "In our tests on 54 crystals with direct gaps over 1.2 eV, it missed the refractive index measured below the gap by 3% on average, while Abbe numbers were about a quarter too high, and absorption near the edge was often only half the measured."}, "notes": ["The onsets share the error of HSE06's gap. In our tests on 150 semiconductors to which it gave 1 to 4 eV, HSE06 missed the measured gap by 0.3 eV on average, and was up to about 1 eV too narrow in ionic ones.", "The remaining notes are on the crystal's structure and ground state.", "A real form can lie above another if it is made at high pressure or temperature. DFT can also misrank two forms, as r²SCAN puts rutile above anatase, and hcp Co above bcc.", "The gap in r²SCAN is typically 20 to 30% too narrow, by our tests."], "caution": "The crystal's structure or ground state is in some doubt; see the notes after the results.", "structure": {"cell": {"a": 6.806}, "sites": [["Ge", "12a", 0.375, 0, 0.25], ["N", "16c", 0.2227, 0.2227, 0.2227]], "relaxed_in": "r²SCAN", "starting_structure": "a calculated one from the Alexandria database"}, "values": {"refractive_index_at_long_wavelengths": 2.19, "electronic_permittivity": 4.8, "refractive_index_at_589_nm": 2.25, "abbe_number": 29, "onset_of_direct_absorption_at_1_per_μm_eV": 3.49, "onset_above_band_gap_eV": 0.07, "onset_of_direct_absorption_at_10_per_μm_eV": 5.22, "direct_absorption_at_589_nm_per_μm": 0, "efficiency_of_an_ideal_solar_cell_0.5_μm_thick_by_direct_absorption_percent": 1.3}, "measured": ["Measured on Ge3N4 (Fd-3m): refractive index 2.4 (Brillouin scattering combined with laser ultrasonics)."], "ground_state": {"method": "r²SCAN", "program": "dft", "energy_above_hull_meV_per_atom": 58, "magnetic_order": "none"}, "notes_on_the_results": {"notes": ["Every transition is moved up by 1.02 eV, which makes the least direct gap 3.46 eV, as in HSE06. The band gap in HSE06 is 3.42 eV, and without phonons nothing is absorbed between the two.", "The transition across r²SCAN's least direct gap, at Γ, is allowed: its Kane energy 2|p|²/m is 5.61 eV, as a mean over polarisations. That is summed over the 4 transitions within about 0.03 eV of the lowest.", "Up to 10 eV, the mean ε₂, smoothed, has peaks of 4.2 at 6.8 eV and 7.2 at 8.2 eV.", "The remaining notes are on the crystal's structure and ground state.", "The crystal lies 58 meV per atom above another structure of this formula, one from the Materials Project in space group P31c."]}, "run_times": {"this_property": ["HSE06 single point with band energies (14 atoms, 4×4×4 k-mesh, bands at 2 k-points): 39 s on 16 vCPUs (AMD EPYC).", "r²SCAN single point with independent-particle optics, 2 runs (14 atoms, 5×5×5 k-mesh): 9 s (1 k-point for the optics, 20 empty bands) and 68 s (38 empty bands) on 4 vCPUs (AMD EPYC).", "Together these used 16 vCPU-minutes."]}}